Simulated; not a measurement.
{"material": "amorphous SiO₂/largely crystalline HfO₂ with an oxide layer of 50% Lu and 50% V", "family": "dipole layers between amorphous silica and largely crystalline hafnia", "design": {"dopant": "V", "codopant": "Lu", "share": 50}, "added_cations_1e14_per_cm2": {"Lu": 3.63, "V": 3.63}, "method": "Learned potentials made this structure. NEP89 quenched the two films, and PET-MAD relaxed them, and then, with every mass set to 25 u, melted the middle of the stack at 5000 K, held it at 3200 K for 4.5 ps, cooled it to 1400 K in 9 ps and then to 100 K, and relaxed it. r²SCAN at 500 eV (PAW, Γ point, dipole correction) then relaxed it for up to 12 steps, towards 0.12 eV/Å. Atoms tagged 0 stayed where the potentials put them, and those tagged 2 moved as one body. The undoped stacks' and crystalline oxides' values were calculated beforehand in the DFT code, with the same PAW files. A threshold shift is the vacuum step of a blank, which is the same stack with a layer of HfO₂, less this stack's.", "check_against_measurements": "This method missed its check: for six elements, differences between mean shifts were 0.32 V off, where 0.25 was allowed and predicting no change gives 0.44. That supports a large change's direction, and not its size. The other quantities are unchecked. No measured shift was compared for Lu. No measured shift was compared for V.", "limits": "There is no silicon channel, gate metal or fixed charge, and the layer was put at the interface by hand. The potentials have no explicit long-range electrostatics. PET-MAD's energies favour large dipoles more than r²SCAN's do, so it probably exaggerates differences between layers. The slab's free faces can set its gap. The melt's height is fixed by an assumed volume for each oxide, which the added thickness mostly repeats.", "note": "This is one small glass. Its step scatters from glass to glass by 0.6 to 1.2 V, depending on the layer, so only the mean of many is a prediction. A state's shares are as the DFT code divides it among the atoms, and another division would give other shares.", "zero_of_the_shifts": "The blank only adds HfO₂ to HfO₂, which should shift nothing, yet its vacuum step lies 0.26 ± 0.05 V from that of the stack with no layer, for an unknown cause. So the zero of these shifts is unsure by about that much, and those from the blank were mostly more negative than the measured ones. This layer's mean shift is negative from the blank and positive from the stack with no layer, so the calculation doesn't show which way it moves a threshold.", "threshold_shift_of_all_cells_V": {"mean": -0.132, "standard_error": 0.076, "cells": 128, "mean_from_the_stack_with_no_layer": 0.132}, "r2SCAN": {"vacuum_step_hafnia_less_silica_eV": -3.08, "slab_gap_eV": 0.815, "highest_filled_state_shares": {"O": 0.9, "Si": 0.04, "Hf": 0.0, "Lu": 0.06, "V": 0.0}, "lowest_empty_state_shares": {"O": 0.23, "Si": 0.0, "Hf": 0.02, "Lu": 0.0, "V": 0.75}, "threshold_shift_V": 2.064, "largest_force_left_eV_per_angstrom": 0.111, "dopants": {"Lu": {"effective_coordination_number": 4.2, "oxygen_bond_angstrom": 2.138, "share_of_its_oxygens_on_Si": 0.65, "share_of_its_oxygens_on_Hf": 0.24}, "V": {"effective_coordination_number": 3.78, "oxygen_bond_angstrom": 1.724, "share_of_its_oxygens_on_Si": 0.19, "share_of_its_oxygens_on_Hf": 0.69}}, "Si_O_Si_bridges": 40, "oxygens_on_one_Si": 16, "O_O_bonds": 0}, "structure_from_the_learned_potentials": {"cell_angstrom": [10.5, 10.5, 29.0], "elements": "O Si O O O Si Si Si Si O O Si O O O O Si O O O O O O Si O Si O O O O O Si O O O O Si O O Si O O Si O Si Si O O O Si Si Si Si O Si Si O Si O O O Si Si O O O O O O O O O O Hf O O O Hf Hf Hf O O O Hf O O O O Hf Hf Hf Hf O Hf Hf O O O O O Hf Hf O O O Hf Hf Hf O O O O O O O Hf O O O O O O O Hf O O Hf Hf Hf O O Hf O O O O Hf O O O O O O Hf O O O O O Lu O O O O V V V Lu O O V O Lu O O O O Lu", "tags": "100111011111110000011000110101110111101010111000010100011101000001110001222211122121211111112122112221212221222211121112211212122111221122112212111111111111111111111111", "positions_angstrom": [[4.11, 7.454, 10.416], [4.524, 10.298, 5.707], [1.972, 4.996, 6.253], [3.103, 0.029, 9.415], [1.168, 4.609, 9.985], [2.924, 1.115, 10.601], [3.104, 3.962, 6.823], [5.561, 7.535, 13.498], [5.421, 8.259, 10.783], [7.509, 0.256, 11.968], [8.454, 6.727, 12.637], [1.648, 8.866, 14.387], [1.036, 8.565, 10.133], [7.231, 2.594, 9.935], [4.598, 0.019, 7.345], [3.506, 0.895, 5.044], [0.924, 6.164, 6.718], [7.426, 4.479, 6.1], [9.435, 8.549, 8.417], [1.732, 8.621, 12.775], [5.232, 8.713, 12.364], [1.912, 10.171, 6.649], [0.801, 6.593, 8.287], [9.848, 1.529, 6.051], [0.093, 9.292, 14.747], [8.071, 2.402, 15.285], [3.828, 8.836, 5.483], [9.713, 1.724, 11.873], [4.62, 3.964, 6.156], [8.26, 2.922, 13.749], [3.666, 4.54, 10.94], [0.004, 7.598, 9.286], [3.237, 8.404, 8.002], [4.288, 1.321, 11.394], [4.178, 6.859, 14.081], [5.936, 6.246, 12.499], [1.025, 9.426, 11.516], [7.57, 10.186, 7.3], [6.56, 2.531, 15.824], [2.565, 8.672, 6.527], [1.579, 4.485, 16.195], [9.697, 3.078, 6.458], [9.587, 3.045, 12.775], [6.916, 7.661, 10.595], [7.319, 6.385, 11.564], [2.15, 1.126, 5.927], [9.974, 0.565, 7.364], [9.91, 5.659, 6.334], [6.497, 2.114, 6.687], [2.698, 4.061, 9.773], [7.138, 0.727, 6.117], [8.974, 0.349, 11.361], [8.919, 4.444, 6.806], [8.658, 4.427, 8.425], [4.135, 9.626, 8.63], [7.34, 4.076, 9.363], [5.449, 9.519, 9.648], [0.303, 5.369, 11.139], [6.092, 4.233, 8.302], [9.951, 9.646, 11.856], [2.488, 2.455, 6.823], [8.942, 10.105, 8.182], [6.124, 3.7, 6.759], [1.508, 7.546, 6.044], [8.492, 1.073, 5.272], [7.331, 5.104, 10.603], [8.783, 0.223, 9.701], [1.723, 0.383, 11.448], [3.309, 4.565, 8.288], [6.03, 0.002, 5.171], [0.724, 1.404, 5.194], [2.462, 2.45, 9.829], [3.504, 2.853, 22.138], [5.255, 3.97, 22.419], [0.008, 5.38, 21.938], [5.248, 5.34, 23.888], [1.926, 1.429, 19.503], [6.951, 0.336, 19.8], [7.02, 5.471, 19.861], [7.007, 1.387, 23.529], [7.005, 0.13, 21.947], [2.921, 6.452, 18.026], [1.754, 0.09, 23.901], [5.464, 2.639, 17.539], [7.002, 8.104, 22.13], [5.068, 1.436, 19.388], [1.763, 4.172, 20.189], [0.254, 3.275, 13.981], [1.736, 8.048, 18.622], [3.601, 0.16, 19.86], [0.036, 5.624, 19.851], [1.631, 2.99, 18.198], [3.493, 5.38, 21.938], [8.769, 2.892, 18.535], [8.758, 3.968, 22.422], [8.751, 5.343, 23.889], [1.768, 9.462, 20.222], [5.054, 4.687, 16.463], [8.76, 0.091, 23.899], [5.255, 0.091, 23.902], [5.252, 9.221, 22.429], [3.446, 5.3, 19.72], [3.502, 0.129, 21.945], [6.954, 4.227, 18.107], [0.007, 2.853, 22.14], [3.498, 6.632, 23.523], [1.755, 3.971, 22.426], [0.027, 0.41, 19.809], [0.006, 0.131, 21.941], [0.001, 8.105, 22.133], [5.258, 2.533, 23.949], [1.747, 7.784, 23.953], [6.76, 9.195, 18.437], [5.302, 9.583, 20.401], [1.763, 1.889, 16.342], [3.506, 1.384, 23.529], [2.627, 10.215, 14.656], [8.754, 6.698, 20.144], [4.247, 1.063, 16.829], [1.758, 2.533, 23.956], [5.253, 7.781, 23.951], [10.293, 1.553, 18.029], [5.262, 4.405, 20.302], [7.0, 6.634, 23.518], [8.632, 4.162, 20.212], [6.998, 5.379, 21.934], [8.749, 8.125, 18.629], [8.753, 9.221, 22.425], [0.007, 1.382, 23.529], [8.807, 8.671, 16.608], [5.196, 6.861, 19.639], [9.999, 10.221, 16.428], [7.009, 2.854, 22.135], [8.748, 7.783, 23.95], [5.23, 7.255, 16.93], [7.187, 1.62, 18.175], [1.751, 9.221, 22.426], [3.5, 8.104, 22.139], [10.47, 4.158, 18.407], [1.867, 9.898, 17.134], [1.752, 5.341, 23.9], [8.756, 2.534, 23.956], [0.011, 6.996, 18.306], [0.001, 6.635, 23.523], [3.536, 3.646, 18.306], [10.031, 5.738, 15.009], [6.677, 8.046, 14.498], [9.098, 3.38, 16.253], [1.33, 5.952, 12.215], [8.681, 7.524, 14.519], [8.748, 0.95, 15.558], [1.771, 6.741, 20.174], [9.737, 4.318, 11.823], [8.796, 1.509, 20.084], [0.056, 4.257, 15.413], [6.427, 5.682, 16.828], [5.334, 8.122, 18.45], [6.165, 1.016, 10.646], [9.906, 6.544, 10.372], [10.378, 9.479, 18.415], [2.737, 0.522, 16.2], [7.427, 5.759, 15.584], [3.247, 6.103, 15.923], [1.993, 7.682, 15.409], [8.654, 9.485, 20.229], [3.813, 9.004, 18.494], [7.285, 6.674, 18.16], [3.38, 6.263, 11.961]]}, "structure_after_r2SCAN": {"cell_angstrom": [10.5, 10.5, 29.0], "elements": "O Si O O O Si Si Si Si O O Si O O O O Si O O O O O O Si O Si O O O O O Si O O O O Si O O Si O O Si O Si Si O O O Si Si Si Si O Si Si O Si O O O Si Si O O O O O O O O O O Hf O O O Hf Hf Hf O O O Hf O O O O Hf Hf Hf Hf O Hf Hf O O O O O Hf Hf O O O Hf Hf Hf O O O O O O O Hf O O O O O O O Hf O O Hf Hf Hf O O Hf O O O O Hf O O O O O O Hf O O O O O Lu O O O O V V V Lu O O V O Lu O O O O Lu", "tags": "100111011111110000011000110101110111101010111000010100011101000001110001222211122121211111112122112221212221222211121112211212122111221122112212111111111111111111111111", "positions_angstrom": [[4.115, 7.509, 10.29], [4.524, 10.298, 5.707], [1.972, 4.996, 6.253], [3.123, 0.027, 9.447], [1.172, 4.637, 9.916], [2.909, 1.122, 10.613], [3.104, 3.962, 6.823], [5.475, 7.677, 13.352], [5.429, 8.302, 10.666], [7.518, 0.232, 11.984], [8.387, 6.732, 12.514], [1.661, 8.966, 14.29], [1.047, 8.572, 10.097], [7.258, 2.588, 9.954], [4.598, 0.019, 7.345], [3.506, 0.895, 5.044], [0.924, 6.164, 6.718], [7.426, 4.479, 6.1], [9.435, 8.549, 8.417], [1.723, 8.564, 12.71], [5.216, 8.839, 12.211], [1.912, 10.171, 6.649], [0.801, 6.593, 8.287], [9.848, 1.529, 6.051], [0.133, 9.519, 14.543], [7.859, 2.537, 14.949], [3.828, 8.836, 5.483], [9.713, 1.704, 11.84], [4.62, 3.964, 6.156], [8.044, 3.054, 13.421], [3.627, 4.573, 10.934], [0.003, 7.613, 9.248], [3.237, 8.404, 8.002], [4.25, 1.345, 11.443], [4.043, 7.072, 13.906], [5.841, 6.347, 12.413], [1.008, 9.422, 11.471], [7.57, 10.186, 7.3], [6.35, 2.654, 15.483], [2.565, 8.672, 6.527], [1.448, 4.63, 15.929], [9.697, 3.078, 6.458], [9.446, 3.103, 12.57], [6.903, 7.667, 10.492], [7.232, 6.394, 11.472], [2.15, 1.126, 5.927], [9.974, 0.565, 7.364], [9.91, 5.659, 6.334], [6.497, 2.114, 6.687], [2.693, 4.062, 9.748], [7.138, 0.727, 6.117], [8.963, 0.332, 11.335], [8.919, 4.444, 6.806], [8.658, 4.427, 8.425], [4.135, 9.626, 8.63], [7.339, 4.061, 9.341], [5.487, 9.576, 9.594], [0.264, 5.378, 11.036], [6.092, 4.233, 8.302], [9.932, 9.616, 11.848], [2.488, 2.455, 6.823], [8.942, 10.105, 8.182], [6.124, 3.7, 6.759], [1.508, 7.546, 6.044], [8.492, 1.073, 5.272], [7.242, 5.089, 10.576], [8.786, 0.215, 9.699], [1.702, 0.376, 11.451], [3.309, 4.565, 8.288], [6.03, 0.002, 5.171], [0.724, 1.404, 5.194], [2.446, 2.456, 9.845], [3.373, 3.022, 21.708], [5.123, 4.138, 21.989], [-0.124, 5.548, 21.507], [5.116, 5.509, 23.458], [1.795, 1.612, 19.134], [6.822, 0.477, 19.394], [6.91, 5.634, 19.437], [6.876, 1.555, 23.099], [6.873, 0.298, 21.517], [2.862, 6.562, 17.685], [1.622, 0.259, 23.471], [5.334, 2.818, 17.218], [6.87, 8.272, 21.7], [4.982, 1.629, 19.12], [1.616, 4.349, 19.768], [0.022, 3.442, 13.84], [1.62, 8.182, 18.12], [3.48, 0.334, 19.413], [-0.088, 5.792, 19.414], [1.519, 3.158, 17.794], [3.361, 5.549, 21.508], [8.634, 3.027, 18.147], [8.626, 4.137, 21.992], [8.619, 5.512, 23.459], [1.66, 9.621, 19.79], [4.909, 4.828, 16.145], [8.628, 0.259, 23.469], [5.123, 0.26, 23.472], [5.12, 9.39, 21.999], [3.335, 5.449, 19.33], [3.37, 0.298, 21.515], [6.83, 4.358, 17.731], [-0.125, 3.022, 21.71], [3.366, 6.8, 23.093], [1.623, 4.139, 21.996], [-0.05, 0.558, 19.397], [-0.126, 0.3, 21.511], [-0.131, 8.274, 21.703], [5.127, 2.702, 23.518], [1.615, 7.952, 23.522], [6.625, 9.313, 18.033], [5.154, 9.72, 19.969], [1.75, 2.104, 15.934], [3.374, 1.553, 23.099], [2.71, 10.256, 14.444], [8.635, 6.856, 19.742], [4.159, 1.166, 16.665], [1.626, 2.702, 23.526], [5.121, 7.95, 23.521], [10.19, 1.689, 17.6], [5.152, 4.554, 19.886], [6.868, 6.802, 23.088], [8.518, 4.317, 19.802], [6.866, 5.548, 21.503], [8.63, 8.278, 18.218], [8.621, 9.39, 21.995], [-0.125, 1.551, 23.099], [8.682, 8.91, 16.248], [5.136, 7.008, 19.241], [9.88, 10.469, 16.113], [6.877, 3.023, 21.705], [8.616, 7.952, 23.52], [5.125, 7.394, 16.56], [7.055, 1.757, 17.801], [1.619, 9.39, 21.996], [3.368, 8.273, 21.709], [10.329, 4.304, 17.963], [1.738, 10.215, 16.881], [1.62, 5.51, 23.469], [8.624, 2.703, 23.526], [-0.12, 7.131, 17.858], [-0.131, 6.804, 23.092], [3.412, 3.781, 17.951], [9.886, 5.955, 14.866], [6.599, 8.169, 14.35], [8.851, 3.532, 15.939], [1.242, 5.911, 12.189], [8.635, 7.778, 14.228], [8.591, 1.111, 15.196], [1.62, 6.925, 19.733], [9.645, 4.314, 11.575], [8.707, 1.648, 19.675], [-0.139, 4.449, 15.239], [6.332, 5.803, 16.426], [5.189, 8.273, 18.042], [6.141, 1.038, 10.685], [9.885, 6.581, 10.33], [10.257, 9.604, 18.047], [2.695, 0.71, 15.903], [7.269, 5.762, 15.149], [3.136, 6.145, 15.625], [1.898, 7.885, 15.478], [8.508, 9.628, 19.818], [3.678, 9.145, 18.062], [7.247, 6.773, 17.695], [3.283, 6.36, 11.819]]}, "run_times": ["melt and quench of 2 cells with the learned potential PET-MAD, 64 runs (168 atoms): 2,407 to 5,410 s each on 4 vCPUs (AMD EPYC, Intel Xeon).", "r²SCAN relaxation, 128 runs (168 atoms): 108 to 1,601 s each on 16 vCPUs (AMD EPYC, Intel Xeon).", "HSE06 single point, 4 runs (168 atoms): 664 to 1,218 s each on 16 vCPUs (AMD EPYC, Intel Xeon)."]}